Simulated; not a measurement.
{"formula": "ScAsS3", "space_group": "Pnma", "property": "relaxed structure and formation energy", "method": {"name": "r²SCAN+rVV10", "program": "dft", "known_error": "On crystals of molecules or chains in our tests, it missed measured formation enthalpies by 0.07 eV per atom and volumes by 3% on average. Its competing phases and elements may have used any of our builds. Put on one zero, their energies agreed within 0.13 meV per atom in nine of ten, but about one magnetic run in fifty ended in another state."}, "notes": ["The hull is built from a list of measured and predicted phases of these elements, in the same method. Most of those were relaxed by a learned potential and then loosely by DFT, which in a few left the potential's cell as it was.", "In our tests the cohesive energies of 22 transition metals missed by 0.4 eV per atom on average, and a compound carries its elements' errors in proportion.", "A label such as S1 counts that element's sites, in the structure's order.", "Our list of phases has no other structure of this formula, so none was compared."], "caution": "Some of these results are doubtful; see the notes after them.", "structure": {"cell": {"a": 9.532, "b": 3.614, "c": 12.889}, "sites": [["Sc", "4c", 0.1503, 0.25, 0.0364], ["As", "4c", 0.0607, 0.25, 0.639], ["S", "4c", 0.1624, 0.25, 0.478], ["S", "4c", 0.304, 0.25, 0.2062], ["S", "4c", 0.4926, 0.25, 0.6183]], "relaxed_in": "r²SCAN+rVV10", "before_relaxation": {"source": "a calculated one from the Alexandria database", "space_group": "Pnma", "cell": {"a": 9.466, "b": 3.661, "c": 13.903}, "sites": [["Sc", "4c", 0.1465, 0.25, 0.0395], ["As", "4c", 0.0534, 0.25, 0.6257], ["S", "4c", 0.164, 0.25, 0.4795], ["S", "4c", 0.3143, 0.25, 0.1935], ["S", "4c", 0.4991, 0.25, 0.6109]]}}, "values": {"formation_energy_eV_per_atom": -1.145, "energy_above_hull_meV_per_atom": 48, "cohesive_energy_eV_per_atom": 4.45, "band_gap_eV": 1.04, "gap_is_direct": false, "least_direct_gap_eV": 1.08, "density_g_per_cm3": 3.23, "volume_Å3_per_atom": 22.2, "magnetic_order": "none", "dimensions_of_bonding": 1, "is_polar": false, "nearest_neighbours_Å": {"As–S": 2.29, "Sc–S": 2.5}, "neighbours": {"Sc": "6 S (3 at 2.50, 1 at 2.63 and 2 at 2.65 Å) [ScS₆ octahedron, angles 82 to 100°]", "As": "3 S (1 at 2.29 and 2 at 2.38 Å) [AsS₃ trigonal pyramid]", "S1": "1 As at 2.29 Å and 2 Sc at 2.65 Å", "S2": "2 As at 2.38 Å (99° apart) and 1 Sc at 2.63 Å", "S3": "3 Sc at 2.50 Å"}, "shortest_distances_of_other_pairs_Å": {"Sc–Sc": 3.52}, "lowest_mixture_of_other_formulas": [{"formula": "As2S3", "space_group": "P2_1/c", "share_of_atoms": 0.5, "formation_energy_eV_per_atom": -0.172, "structure_is_from": "the Materials Project"}, {"formula": "Sc2S3", "space_group": "Fddd", "share_of_atoms": 0.5, "formation_energy_eV_per_atom": -2.215, "structure_is_from": "the Materials Project"}], "energy_above_that_mixture_meV_per_atom": 48}, "notes_on_the_results": {"notes": ["DFT reaches this structure both by itself and after a learned potential has taken the relaxation's first steps. No distortion of lower symmetry was looked for, except any that an order of spins or orbitals brings, so the crystal may be unstable against one.", "Through its 6 S, Sc shares edges with 4 Sc and 2 As. Through its 3 S, As shares edges with 2 Sc, and corners with 2 As (As–S–As 99°).", "The strongest bonds, judged by their lengths, form chains, and the shortest contact between those is As–S at 3.17 Å.", "The formation energy is relative to hcp Sc (ferromagnetic in r²SCAN+rVV10, unlike the real metal; the moments lower that metal by about 40 meV per Sc atom), grey As and orthorhombic S₈.", "No moments survive from a start with parallel spins.", "The band gap is indirect, from a point near k = (0, 0, 0.44) to Γ. At their nearest, the two edges' k-points lie 0.22 Å⁻¹ apart. The least direct gap lies at a point near k = (0, 0, 0.41). Here k is in the reciprocal axes of the conventional cell.", "At its size, the gap in r²SCAN+rVV10 is typically 20 to 40% too narrow, by our tests, and can be under half the real one."]}, "run_times": {"relaxation_and_ground_state": ["The learned potential PET-MAD, first guess at the structure, which DFT may not use (20 atoms): 21 s on 4 vCPUs (AMD EPYC).", "r²SCAN+rVV10 single point, 2 runs (20 atoms, 20 k-points, spin-polarised): 13 to 21 s each on 4 vCPUs (AMD EPYC).", "r²SCAN+rVV10 relaxation, 3 runs (20 atoms): from 9 s (16 k-points, 7 steps) to 17 s (48 k-points, 9 steps) on 16 vCPUs (AMD EPYC), summing to 40 s.", "r²SCAN+rVV10 relaxation, 2 runs (20 atoms, 12 k-points): 12 s (2 steps) and 14 s (3 steps) on 4 vCPUs (AMD EPYC).", "r²SCAN+rVV10 single point with band energies, 3 runs (20 atoms, 20 k-points): from 7 s (bands at 17 k-points) to 12 s (bands at 66 k-points) on 16 vCPUs (AMD EPYC), summing to 28 s.", "r²SCAN+rVV10 single point with band energies, 2 runs (20 atoms, 20 k-points): 10 s (bands at 5 k-points) and 11 s (bands at 7 k-points) on 4 vCPUs (AMD EPYC).", "Together these used 25 vCPU-minutes."]}}